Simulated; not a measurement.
{"formula": "Sc8RuIr2", "space_group": "C2/m", "property": "relaxed structure and formation energy", "method": {"name": "r²SCAN", "program": "dft", "known_error": "On alloys and other crystals with few anions or none in our tests, it missed measured formation enthalpies by 0.05 eV per atom and volumes by 1.5% on average. Its competing phases and elements may have used any of our builds. Put on one zero, their energies agreed within 0.13 meV per atom in nine of ten, but about one magnetic run in fifty ended in another state."}, "notes": ["A learned potential took the relaxation's first steps, and DFT finished it. No distortion of lower symmetry was looked for, except any that an order of spins or orbitals brings, so the crystal may be unstable against one.", "The values with spin–orbit coupling rest on a further run, with no atom moved. All the others leave it out.", "The hull is built from a list of measured and predicted phases of these elements, in the same method. Most of those were relaxed by a learned potential and then loosely by DFT, which in a few left the potential's cell as it was.", "In our tests the cohesive energies of 22 transition metals missed by 0.4 eV per atom on average, and a compound carries its elements' errors in proportion.", "The states at the Fermi level are averaged over about 0.1 eV.", "A label such as Sc1 counts that element's sites, in the structure's order.", "The formation energy is relative to hcp Sc (ferromagnetic in r²SCAN, unlike the real metal; the moments lower that metal by about 40 meV per Sc atom), hcp Ru and fcc Ir.", "Our list of phases has no other structure of this formula, so none was compared."], "structure": {"cell": {"a": 15.87, "b": 4.61, "c": 6.404, "beta": 108.51}, "sites": [["Sc", "4i", 0.0992, 0, 0.4524], ["Sc", "4i", 0.1653, 0, 0.956], ["Sc", "4i", 0.3012, 0, 0.7028], ["Sc", "4i", 0.4716, 0, 0.2087], ["Ru", "2a", 0, 0, 0], ["Ir", "4i", 0.3177, 0, 0.3094]], "relaxed_in": "r²SCAN", "before_relaxation": {"source": "a calculated one from the Alexandria database", "space_group": "C2/m", "cell": {"a": 15.916, "b": 4.609, "c": 6.429, "beta": 108.74}, "sites": [["Sc", "4i", 0.0984, 0, 0.4517], ["Sc", "4i", 0.1654, 0, 0.956], ["Sc", "4i", 0.3015, 0, 0.7035], ["Sc", "4i", 0.472, 0, 0.2098], ["Ru", "2a", 0, 0, 0], ["Ir", "4i", 0.3175, 0, 0.3083]]}}, "values": {"formation_energy_eV_per_atom": -0.607, "energy_above_hull_meV_per_atom": 41, "cohesive_energy_eV_per_atom": 5.4, "band_gap_eV": 0.0, "states_at_fermi_level_per_eV_per_atom": 1.06, "unenhanced_sommerfeld_coefficient_mJ_per_K2_per_mol_of_atoms": 2.5, "density_g_per_cm3": 6.32, "volume_Å3_per_atom": 20.19, "magnetic_order": "none", "formation_energy_with_spin_orbit_eV_per_atom": -0.61, "band_gap_with_spin_orbit_eV": 0.0, "states_at_fermi_level_with_spin_orbit_per_eV_per_atom": 1.0, "dimensions_of_bonding": 3, "is_polar": false, "nearest_neighbours_Å": {"Sc–Ir": 2.61, "Sc–Ru": 2.73}, "neighbours": {"Sc1": "1 Ru at 2.82 Å, 2 Ir at 2.85 Å and 10 Sc at 3.06 to 3.65 Å", "Sc2": "1 Ru at 2.73 Å, 3 Ir (1 at 2.74 and 2 at 2.93 Å) and 9 Sc at 3.06 to 3.65 Å", "Sc3": "3 Ir (1 at 2.61 and 2 at 2.96 Å) and 10 Sc at 3.08 to 3.50 Å", "Sc4": "1 Ir at 2.72 Å, 2 Ru at 2.77 Å and 10 Sc at 3.08 to 3.58 Å", "Ru": "8 Sc (2 at 2.73, 4 at 2.77 and 2 at 2.82 Å) [cube]", "Ir": "9 Sc at 2.61 to 2.96 Å"}, "lowest_mixture_of_other_formulas": [{"formula": "Sc11Ir4", "space_group": "Fm-3m", "share_of_atoms": 0.682, "formation_energy_eV_per_atom": -0.746, "structure_is_from": "the Materials Project"}, {"formula": "Sc11Ru4", "space_group": "Fm-3m", "share_of_atoms": 0.227, "formation_energy_eV_per_atom": -0.411, "structure_is_from": "the Materials Project"}, {"formula": "Sc2Ru", "space_group": "I4/mmm", "share_of_atoms": 0.091, "formation_energy_eV_per_atom": -0.506, "structure_is_from": "OQMD"}], "energy_above_that_mixture_meV_per_atom": 41}, "notes_on_the_results": {"notes": ["No lower state came from starting with parallel or opposed spins. The first, coarse run had moments, which died in the relaxation."]}, "run_times": {"relaxation_and_ground_state": ["The learned potential PET-MAD, first guess at the structure, which DFT may not use (11 atoms): 14 s on 4 vCPUs (AMD EPYC).", "r²SCAN single point, 2 runs (11 atoms): 12 s (160 k-points, light settings) and 31 s (48 k-points, spin-polarised) on 4 vCPUs.", "r²SCAN single point, 19 runs (11 atoms): from 11 s to 24 s (both of those: 160 k-points, spin-polarised, light settings) on 16 vCPUs (AMD EPYC), summing to 5.8 min.", "r²SCAN relaxation, 2 runs (11 atoms, 200 k-points, spin-polarised, 7 steps): 55 to 56 s each on 16 vCPUs (AMD EPYC).", "r²SCAN single point with band energies (11 atoms, 200 k-points, bands at 296 k-points): 19 s on 16 vCPUs (AMD EPYC).", "r²SCAN single point with density of states (11 atoms, 100 k-points, 800-point k-mesh for the density of states): 11 s on 16 vCPUs (AMD EPYC).", "r²SCAN+SOC single point with density of states (11 atoms, 100 k-points, 800-point k-mesh for the density of states): 58 s on 16 vCPUs (AMD EPYC).", "Together these used 2.5 vCPU-hours."]}}